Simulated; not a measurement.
{"formula": "FrLuO2", "space_group": "P6_3/mmc", "property": "refractive index and optical absorption", "method": {"name": "r²SCAN by independent particles, moved to HSE06's gap, without excitons, local fields, phonons or spin–orbit coupling", "program": "dft", "known_error": "In our tests on 54 crystals with direct gaps over 1.2 eV, it missed the refractive index measured below the gap by 3% on average, while Abbe numbers were about a quarter too high, and absorption near the edge was often only half the measured."}, "notes": ["r²SCAN puts lutetium's filled 4f level too high, so it may form the valence top here or mix into it, where a real crystal's doesn't.", "The onsets share the error of HSE06's gap. In our tests on 150 semiconductors to which it gave 1 to 4 eV, HSE06 missed the measured gap by 0.3 eV on average, and was up to about 1 eV too narrow in ionic ones.", "The remaining notes are on the crystal's structure and ground state.", "Nearly all the compounds of Fr from which the hull is built are copies of like elements' compounds, so a missing competing phase is likelier than usual.", "The gap in r²SCAN is typically 20 to 30% too narrow, by our tests."], "values": {"refractive_index_at_long_wavelengths": 2.0, "electronic_permittivity": 4.01, "refractive_index_at_589_nm": 2.04, "refractive_index_at_589_nm_by_polarisation": {"across c": 2.06, "along c": 2.0}, "birefringence_at_long_wavelengths": 0.071, "birefringence_at_589_nm": 0.07, "abbe_number": 36, "onset_of_direct_absorption_at_1_per_μm_eV": 4.28, "onset_above_band_gap_eV": 0.48, "onset_of_direct_absorption_at_10_per_μm_eV": 5.28, "direct_absorption_at_589_nm_per_μm": 0, "efficiency_of_an_ideal_solar_cell_0.5_μm_thick_by_direct_absorption_percent": 0.0}, "structure": {"cell": {"a": 3.509, "c": 13.84}, "sites": [["Fr", "2c", "1/3", "2/3", 0.25], ["Lu", "2a", 0, 0, 0], ["O", "4f", "1/3", "2/3", 0.5786]], "relaxed_in": "r²SCAN", "starting_structure": "a guess, made by putting other elements into another crystal's structure, with its cell estimated from like compounds, by learned potentials and a fit to DFT's volumes"}, "ground_state": {"method": "r²SCAN", "program": "dft", "energy_above_hull_meV_per_atom": 63, "magnetic_order": "none"}, "notes_on_the_results": {"notes": ["Every transition is moved up by 0.91 eV, which makes the least direct gap 4.23 eV, as in HSE06. The band gap in HSE06 is 3.80 eV, and without phonons nothing is absorbed between the two.", "The transition across r²SCAN's least direct gap, at M, is weak: its Kane energy 2|p|²/m is 0.58 eV, as a mean over polarisations (0.00 across c and 1.7 along c). The first transition at that point whose mean Kane energy is 1 eV or more lies 1.91 eV higher.", "Some polarisation reaches 1 per μm at 4.24 eV, and at 4.64 eV all of them do, a spread of 0.40 eV. By axis, it is first reached at 4.64 eV across c and 4.24 eV along c.", "Up to 11 eV, the mean ε₂, smoothed by 0.1 eV, has peaks of 4.2 at 7.8 eV and 4.0 at 9.3 eV.", "Spin–orbit coupling, which is left out, narrows the band gap by 0.06 eV, but hardly changes the least direct one.", "The remaining notes are on the crystal's structure and ground state.", "An estimate puts this formula's other structure higher. It rests on a stored DFT result in the DFT code's r²SCAN."]}, "run_times": {"this_property": ["HSE06 single point with band energies (8 atoms, 98 k-points, bands at 3 k-points): 24 s on 16 vCPUs (Intel Xeon).", "r²SCAN single point with independent-particle optics, 2 runs (8 atoms, 128 k-points): 15 s (1 k-point for the optics, 25 empty bands) and 6.6 min (40 empty bands, k·p interpolation between the k-points) on 4 vCPUs (Intel Xeon).", "Together these used 34 vCPU-minutes."]}}